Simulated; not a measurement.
{"property": "XPS core-level shifts at a defect", "host": "bixbyite Y₂O₃", "formula": "Y2O3", "space_group": "Ia-3", "defect": "Zr on a site of Y next to a vacancy of Y", "symbol": "Zr_Y–v_Y(-2)", "charge": -2, "series": ["Core-level shifts of Zr in bixbyite Y₂O₃", "Core-level shifts of the host's atoms around a guest on a site of Y next to a vacancy of Y in bixbyite Y₂O₃"], "method": "Every value is calculated by DFT, and not measured, in the plane-wave PAW program VASP 6.6.1. The cell has 160 sites, on a lattice from r²SCAN in our DFT code, with one mean-value k-point, a cutoff of 410 eV and the PAW files O, Y_sv and Zr_sv. The start is the lowest state of this charge in an earlier search of many sites, shapes and spins, in r²SCAN and HSE06. Its relaxation is in the meta-GGA r²SCAN, as a closed shell. That state's bonds, charges and core levels are used to choose at most three atoms, within 5.5 Å of the defect. On that structure, r²SCAN, the screened hybrid HSE06 and the GGA PBEsol give each one's binding energy as the difference of two total energies (ΔSCF), without and with a whole core hole. Its electron leaves the cell, the valence electrons relax, and the atoms and the other core electrons are held. The hole has no spin, and there is no spin–orbit coupling. Such an energy holds a constant of the PAW file, so only its shift is given, from a reference in the same supercell. Our own code aligns each cell with the perfect one by its far atoms' core levels, and takes out the potential of a charged defect's images, as Kumagai and Oba's point charges (Phys. Rev. B 89, 195205) in the crystal's calculated static permittivity. Bader charges are from critic2, with the smooth valence density summed in the whole density's basins, so they can differ from all-electron ones. The warm-ups start from neutral atoms' density, which in a charged cell draws a harmless warning from VASP's mixer (BRMIX).", "definitions": "A positive shift is to a higher binding energy. It's that between two peaks of one sample, with one Fermi level, in the limit of few defects. A defect that moves the Fermi level also moves all the peaks together, which isn't counted. A charged defect's own potential is counted, with no screening by free carriers or by a nearby defect of the other sign. The initial-state part is from the Kohn–Sham core level in the ground state, and the screening part is the rest, which is negative where the electrons screen the hole better than at the reference. The final state is the one that an SCF with a closed shell reached, and there are no satellites, widths or intensities. Few atoms lie beside a dilute defect, so a shift doesn't show that its peak could be seen. A small v is a vacancy.", "lab_check": "This method missed its lab check, whose mark was a mean miss of 25%. On 36 shifts of a host's atom with one or two known bonds changed, r²SCAN's mean miss was 0.63 eV, or 56% of the measured shifts' mean size (59% in HSE06 and 52% in PBEsol). Of the 34 that were measured at 0.3 eV or more, it gave 33 the right sign and 1 almost no shift, but it gave the smaller shift of Si–H in silicon the wrong sign. All are lines of O, C, Si, Ge or As, so no metal's line was checked, and none was measured at a lone defect in a bulk crystal. They are of the same bond at a surface, at an interface or in a film, where its strain, screening and charge differ. Our shift was too large in 13 of the 14 where our defect was charged (mostly O–H), and too small in 15 of the 22 where it was neutral. On 6 shifts between two forms of a guest, mostly in heavily doped or implanted samples, r²SCAN's mean miss was 2.55 eV (89%), with every sign right. Most of that miss is from two shifts in SiO₂ between forms of opposite charge, which it made about 2.5 times too large.", "known_error": "In our tests in r²SCAN, a cell about twice as large moved 35 shifts at 16 charged defects by a mean 0.02 eV (1.5% of their mean size) and at most 0.08, and 12 shifts at 6 neutral ones by a mean 0.04 eV (6%) and at most 0.15, at a deep defect in silicon. A cutoff of 600 eV with harder PAW files for the light elements moved 20 shifts by a mean 0.01 eV (0.7%). Like atoms' core levels in the perfect cells differ by up to 0.04 eV, and mostly by under 0.01, so a shift of under 0.1 eV means little. Searching 61 defects again, with three times the random moves, found a lower state at 7 of their 183 stable charges (4%).", "lines": [{"line": "Zr 3d", "atom": "Zr1", "which": "the defect's own Zr", "neighbours_in_r²SCAN": "6 O at 1.99 to 2.29 Å", "Bader_charge_in_r²SCAN_e": 2.6, "against": "the line of Zr_Y(+1) in the same crystal", "shift_eV": {"r²SCAN": -1.08, "HSE06": -1.11, "PBEsol": -1.04}, "agreement_between_methods": "The three methods agree on the sign. They span 0.07 eV, or 7% of their mean size.", "parts_in_r²SCAN_eV": {"initial_state": -1.1, "screening": 0.02}, "alignment_and_images_included_in_r²SCAN_eV": -0.78, "reference_sites_in_r²SCAN": [{"neighbours": "6 O at 2.11 to 2.21 Å", "Bader_charge_e": 2.61}]}, {"line": "O 1s", "atom": "O3", "which": "the O whose bonds the defect changes most, or one of several such, which is on or near a site of its own, 2.1 Å from the nearest part of the defect", "neighbours_in_r²SCAN": "1 Zr at 2.08 Å and 2 Y at 2.18 to 2.19 Å", "Bader_charge_in_r²SCAN_e": -1.39, "against": "the line of O in the perfect crystal", "shift_eV": {"r²SCAN": -0.78, "HSE06": -0.79, "PBEsol": -0.77}, "agreement_between_methods": "The three methods agree on the sign. They span 0.02 eV, or 3% of their mean size.", "parts_in_r²SCAN_eV": {"initial_state": -0.72, "screening": -0.06}, "alignment_and_images_included_in_r²SCAN_eV": -0.51, "reference_sites_in_r²SCAN": [{"neighbours": "4 Y at 2.25 to 2.33 Å", "Bader_charge_e": -1.47}]}, {"line": "O 1s", "atom": "O10", "which": "of the O at and around the defect, the one with the largest initial-state shift, which is on or near a site of its own, 2.6 Å from the nearest part of the defect", "neighbours_in_r²SCAN": "3 Y at 2.13 to 2.24 Å", "Bader_charge_in_r²SCAN_e": -1.42, "against": "the line of O in the perfect crystal", "shift_eV": {"r²SCAN": -1.26, "HSE06": -1.32, "PBEsol": -1.22}, "agreement_between_methods": "The three methods agree on the sign. They span 0.10 eV, or 8% of their mean size.", "parts_in_r²SCAN_eV": {"initial_state": -1.25, "screening": -0.01}, "alignment_and_images_included_in_r²SCAN_eV": -0.48, "reference_sites_in_r²SCAN": [{"neighbours": "4 Y at 2.25 to 2.33 Å", "Bader_charge_e": -1.47}]}], "structure_in_r²SCAN": {"shape": "One Zr lies on a 6-fold site of Y, with 6 O at 1.99 to 2.29 Å. A 6-fold site of Y is empty, 3.49 Å from the Zr. The empty site of Y is of kind 1 of 2, which has 6 O at 2.28 Å in the perfect crystal. The site of Y that holds Zr is of kind 2 of 2, which has 6 O at 2.25 to 2.33 Å in the perfect crystal.", "largest_force_eV_per_Å": 0.03, "triplet_above_the_closed_shell_at_this_structure_and_k_point_eV": 4.81, "nearest_and_most_shifted_atoms": {"columns": "atom, x, y and z (Å from the defect's middle), Bader charge (e), and initial-state shift (eV; O 1s, Y 3d and Zr 3d) from its own site in the perfect crystal, or for one of the defect's own atoms from its reference", "rows": ["Zr1 -1.313 -1.149 -0.010 +2.60 -1.10", "O2 -0.042 -0.686 1.449 -1.37 -0.56", "O3 -0.278 -0.143 -1.511 -1.39 -0.72", "O4 -0.264 -2.772 -0.909 -1.44 -0.20", "O5 -2.473 -2.708 0.959 -1.45 -0.20", "O6 -2.961 -0.408 -1.301 -1.45 -0.28", "O7 -2.612 0.090 1.408 -1.45 -0.34", "O8 3.017 -0.369 -1.240 -1.42 -1.21", "O9 -0.396 2.672 1.268 -1.42 -1.21", "O10 2.590 2.875 -1.521 -1.42 -1.25", "O11 2.856 2.423 1.741 -1.42 -1.25", "Y12 1.343 -1.432 -2.233 +2.20 -0.57", "Y13 -0.978 1.123 2.606 +2.19 -0.59", "Y14 3.606 1.193 -2.592 +2.19 -0.80", "Y15 1.282 3.763 2.297 +2.19 -0.81", "Y16 3.927 3.439 0.053 +2.19 -0.80"]}, "references": {"Zr_Y(+1)": "One Zr lies on a 6-fold site of Y, with 6 O at 2.11 to 2.21 Å. The site of Y that holds Zr is of kind 2 of 2, which has 6 O at 2.25 to 2.33 Å in the perfect crystal."}, "primitive_cell_Å": ["5.3045 5.3045 5.3045", "5.3045 -5.3045 -5.3045", "-5.3045 5.3045 -5.3045"], "supercell_matrix": [[-1, 1, 0], [0, -1, 1], [1, 2, 1]], "nearest_image_Å": 15}, "run_times": ["r²SCAN relaxation in VASP, with core levels and a triplet's single point, 2 runs (159 to 160 atoms): 1,080 to 1,156 s each on 16 vCPUs (AMD EPYC).", "r²SCAN relaxation of the perfect cell in VASP, with core levels and Bader charges (160 atoms): 566 s on 16 vCPUs (AMD EPYC).", "r²SCAN single point in VASP, and its Bader charges in critic2, 3 runs (159 to 160 atoms): 339 to 779 s each on 16 vCPUs (AMD EPYC, Intel Xeon).", "r²SCAN single points without a core hole and with each, in VASP, from a semilocal warm-up, 3 runs (159 to 160 atoms): 897 to 2,066 s each on 16 vCPUs (AMD EPYC, Intel Xeon).", "HSE06 single point without a core hole, in VASP, from a semilocal warm-up, 3 runs (159 to 160 atoms): 2,541 to 3,844 s each on 16 vCPUs (AMD EPYC).", "HSE06 single point with a core hole, in VASP, from a semilocal warm-up, 5 runs (159 to 160 atoms): 2,647 to 4,084 s each on 16 vCPUs (AMD EPYC, Intel Xeon).", "PBEsol single points without a core hole and with each, in VASP, from a semilocal warm-up, 3 runs (159 to 160 atoms): 494 to 1,209 s each on 16 vCPUs (AMD EPYC).", "PBEsol single point without a core hole, in VASP, from a semilocal warm-up (160 atoms): 256 s on 16 vCPUs (AMD EPYC)."]}